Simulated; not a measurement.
{"material": "amorphous Al₀.₈Ta₀.₂O₁.₇ on monolayer WS₂", "family": "amorphous insulators on monolayer channels", "design": {"channel": "WS2", "host": "Al", "guest": "Ta", "share": 0.2, "nitrogen": 0}, "what": "one periodic stack of amorphous Al₀.₈Ta₀.₂O₁.₇ and monolayer WS₂, with two interfaces", "formula": "Al37Ta9W12H8O82S24", "method": "A stack is periodic, with one perfect trigonal prismatic sheet of 12 formula units between the two faces of a film of the insulator. The film was melted and quenched alone by the learned potential PET-MAD, with every mass set to 25 u, and four hydrogens on each face, which extra anions balance (two H₂O in an oxide). Restraints kept it within 21 Å, the anions apart, and each hydrogen on an anion near its face. That potential, with D3's dispersion, laid the sheet on the film and set the stack's height. Then r²SCAN+rVV10 relaxed its atoms for up to about eight steps at Γ, and r²SCAN at one other k-point lined up the sheet and the film's middle by the potentials at their atoms. The insulator's edges are medians over 6 cells of the glass alone, which PET-MAD quenched and r²SCAN relaxed. They are from PBE0 with 1/ε∞ of exact exchange, in one snapshot of PET-MAD's zero-point and 300 K vibrations. The sheet is cut from the 2H crystal, as r²SCAN+rVV10 relaxes that. Its edges are the free sheet's in HSE06, each moved as spin–orbit coupling moves r²SCAN's. The code is our DFT code, but for the crystal, the spin–orbit shifts and the glass's ε∞, which are VASP's.", "check_against_measurements": {"summary": "This method failed its check, against 20 barriers for holes by photoemission on MoS₂ and WS₂ of one or more layers. A change of insulator was 1.31 eV off (root mean square), where 0.5 was allowed and predicting no change gives 1.28. The values were 1.0 eV off, and the worst, one each of TiO₂ and ZnO, 2.5 eV. Three changes of channel on silica were 0.95 eV off, against 0.57. Six conduction edges by internal photoemission were from 0.4 eV too low to 1.4 eV too high. These figures are from before hydrogen was tethered to the anions in the melt. The channel's gap, which the barrier for electrons subtracts, is unchecked, as are the density, the permittivity and the bonds.", "properties": {}}, "caveats": ["The barriers rest on the dipoles of the film's faces, which the potential and the assumed amount of hydrogen set, and the standard errors leave that out. The potential feels no long-range field, and nothing keeps a film unpolarised. So a stack's barriers are for the film's middle, between faces whose own can differ by 2 eV. An insulator that is grown on a sheet may meet it quite differently, and its screening of the sheet's gap isn't included.", "A stack has a gap if r²SCAN gives it over 0.3 eV at its one k-point. The others are averaged in, and the mean is unsound if they are the majority.", "By our own rule, a cell is partly crystallised if its cations' strongest Bragg peak is over half a perfect crystal's. Glassy ones have 0.15 to 0.4 of it, and some lie between.", "The hybrid's gaps of these glasses can miss those of real films by about 2 eV either way. Silica's is 9.9 eV against a measured 8.9 (Afanas'ev and Stesmans, 2000).", "The quick quench leaves defects in some films, such as molecules of water, or silicon with under four anions."], "against_photoemission": "This very pair wasn't compared. In the check's Al₂O₃ on monolayer WS₂, the barrier for holes is 0.32 eV above one group's measured value. This design may miss by another amount.", "this_stack": {"electron_barrier_ev": 1.1, "hole_barrier_ev": 3.91, "r2scan_gap_at_one_k_point_ev": 2.473}, "mean_of_all_stacks": {"electron_barrier_ev": 1.822, "hole_barrier_ev": 3.184, "percent_with_a_gap": 100.0}, "partly_crystallised": false, "strongest_bragg_peak_of_the_cations": 0.243, "closest_pair_across_without_hydrogen": {"atoms": "S–O", "angstrom": 3.04}, "hydrogens_on_no_anion": 0, "oxygens_with_two_or_more_hydrogens": 0, "quench_ps": 14.1, "structure_from_learned_potential": {"lattice_angstrom": [[10.97, 0.0, 0.0], [-5.485, 9.5, 0.0], [0.0, 0.0, 25.803]], "sites_fractional": [["W", 0.1925, 0.6826, 0.057], ["S", 0.861, 0.3503, 0.9953], ["S", 0.8586, 0.3481, 0.1164], ["W", 0.3586, 0.0149, 0.0563], ["S", 0.0268, 0.6818, 0.9959], ["S", 0.0254, 0.6822, 0.1173], ["W", 0.1929, 0.1819, 0.0558], ["S", 0.8588, 0.848, 0.9955], ["S", 0.8586, 0.8502, 0.1167], ["W", 0.3601, 0.5156, 0.057], ["S", 0.0266, 0.1835, 0.9952], ["S", 0.0268, 0.1819, 0.1159], ["W", 0.5257, 0.8487, 0.0558], ["S", 0.1942, 0.5168, 0.9974], ["S", 0.1926, 0.5157, 0.1175], ["W", 0.5255, 0.3486, 0.0563], ["S", 0.192, 0.0141, 0.9956], ["S", 0.1921, 0.0154, 0.1166], ["W", 0.6921, 0.6821, 0.0564], ["S", 0.3596, 0.3498, 0.9958], ["S", 0.3585, 0.348, 0.117], ["W", 0.8603, 0.0159, 0.0554], ["S", 0.5251, 0.6815, 0.9958], ["S", 0.5262, 0.6838, 0.1169], ["W", 0.6929, 0.1834, 0.0552], ["S", 0.3583, 0.848, 0.9958], ["S", 0.3608, 0.8499, 0.1169], ["W", 0.8593, 0.5156, 0.0563], ["S", 0.5246, 0.1817, 0.9955], ["S", 0.5264, 0.1817, 0.1164], ["W", 0.025, 0.8481, 0.0564], ["S", 0.6923, 0.5153, 0.9958], ["S", 0.6922, 0.5154, 0.1169], ["W", 0.0262, 0.3489, 0.0565], ["S", 0.6927, 0.0155, 0.995], ["S", 0.6938, 0.0179, 0.1147], ["O", 0.3891, 0.7018, 0.6879], ["O", 0.494, 0.9729, 0.6559], ["O", 0.3649, 0.2152, 0.5353], ["O", 0.0596, 0.2684, 0.4622], ["O", 0.6781, 0.9791, 0.4269], ["O", 0.9178, 0.2028, 0.6316], ["O", 0.3127, 0.8917, 0.7404], ["Al", 0.8705, 0.6723, 0.7702], ["Al", 0.4666, 0.0562, 0.7118], ["O", 0.152, 0.5313, 0.8877], ["Ta", 0.2628, 0.0234, 0.5205], ["O", 0.0548, 0.0987, 0.3016], ["O", 0.1571, 0.2471, 0.7105], ["O", 0.2381, 0.8168, 0.3597], ["Al", 0.734, 0.8753, 0.4561], ["O", 0.9955, 0.0054, 0.6506], ["Al", 0.3363, 0.2742, 0.7039], ["Al", 0.4324, 0.5694, 0.5032], ["O", 0.9522, 0.7235, 0.6462], ["O", 0.5621, 0.0368, 0.8817], ["O", 0.9637, 0.4538, 0.5109], ["Al", 0.4391, 0.4336, 0.3898], ["O", 0.3165, 0.0737, 0.3048], ["O", 0.4039, 0.5312, 0.3427], ["Al", 0.2395, 0.7976, 0.4262], ["O", 0.8197, 0.4958, 0.3659], ["O", 0.5157, 0.9711, 0.2927], ["O", 0.3923, 0.5123, 0.837], ["O", 0.0803, 0.9584, 0.3679], ["Al", 0.141, 0.584, 0.5176], ["Al", 0.5275, 0.0213, 0.5897], ["Al", 0.4384, 0.3459, 0.5824], ["O", 0.6175, 0.8911, 0.2167], ["Al", 0.8011, 0.641, 0.3822], ["Al", 0.6568, 0.0046, 0.3524], ["Al", 0.5996, 0.6735, 0.3356], ["O", 0.7105, 0.8803, 0.6797], ["O", 0.1486, 0.3785, 0.2763], ["O", 0.8585, 0.1749, 0.5195], ["Al", 0.0216, 0.7364, 0.5831], ["Ta", 0.761, 0.3033, 0.7514], ["Al", 0.5441, 0.8364, 0.6574], ["Al", 0.677, 0.8312, 0.5564], ["O", 0.6268, 0.2535, 0.6925], ["O", 0.2852, 0.568, 0.534], ["O", 0.1266, 0.0652, 0.7847], ["Al", 0.7001, 0.3342, 0.6325], ["Al", 0.6979, 0.5794, 0.569], ["O", 0.2595, 0.2567, 0.3809], ["Ta", 0.2698, 0.6184, 0.6209], ["O", 0.3465, 0.1241, 0.7222], ["O", 0.8543, 0.3172, 0.4149], ["Ta", 0.5333, 0.5618, 0.7897], ["O", 0.5908, 0.112, 0.3793], ["O", 0.8806, 0.9286, 0.4169], ["O", 0.0964, 0.1821, 0.5633], ["Al", 0.9269, 0.3085, 0.4729], ["Ta", 0.0368, 0.1697, 0.7723], ["O", 0.8694, 0.5241, 0.7385], ["O", 0.5723, 0.6647, 0.2655], ["O", 0.1208, 0.518, 0.3607], ["O", 0.7389, 0.7434, 0.5996], ["O", 0.4712, 0.7335, 0.5996], ["O", 0.6208, 0.595, 0.3938], ["O", 0.8816, 0.3094, 0.3081], ["Al", 0.7445, 0.8672, 0.7455], ["O", 0.1099, 0.6657, 0.4658], ["Al", 0.8568, 0.8272, 0.6572], ["O", 0.8279, 0.0528, 0.3294], ["O", 0.5817, 0.7425, 0.7709], ["O", 0.7145, 0.5949, 0.808], ["Al", 0.0364, 0.9154, 0.4326], ["O", 0.1084, 0.9101, 0.5609], ["Al", 0.7993, 0.1589, 0.5814], ["O", 0.5144, 0.5102, 0.5483], ["Al", 0.555, 0.1158, 0.8263], ["O", 0.8529, 0.0152, 0.7805], ["O", 0.8349, 0.9331, 0.5161], ["Ta", 0.3219, 0.9074, 0.2986], ["O", 0.4013, 0.8496, 0.4511], ["Al", 0.2303, 0.985, 0.7708], ["O", 0.3305, 0.701, 0.2814], ["O", 0.5179, 0.3261, 0.3894], ["Ta", 0.6561, 0.302, 0.4184], ["O", 0.3238, 0.279, 0.6357], ["O", 0.3653, 0.06, 0.8247], ["Ta", 0.9722, 0.2177, 0.2821], ["Al", 0.9392, 0.4315, 0.3588], ["O", 0.2224, 0.6089, 0.7849], ["Al", 0.2173, 0.4965, 0.8327], ["O", 0.1432, 0.6689, 0.5785], ["Ta", 0.0842, 0.198, 0.6334], ["O", 0.0569, 0.7858, 0.7877], ["O", 0.7348, 0.4533, 0.4663], ["O", 0.6623, 0.9742, 0.582], ["O", 0.1125, 0.309, 0.8205], ["Al", 0.2509, 0.5354, 0.3161], ["Al", 0.9106, 0.5837, 0.4796], ["Al", 0.2018, 0.1145, 0.3366], ["O", 0.8046, 0.7615, 0.3329], ["O", 0.1208, 0.0839, 0.4746], ["O", 0.5821, 0.8221, 0.3395], ["Al", 0.5417, 0.0121, 0.4401], ["O", 0.5918, 0.7395, 0.4966], ["O", 0.5925, 0.0886, 0.7617], ["O", 0.9205, 0.7225, 0.4365], ["O", 0.4582, 0.4288, 0.7363], ["Al", 0.5161, 0.8029, 0.2724], ["O", 0.9034, 0.2658, 0.7487], ["O", 0.6622, 0.1988, 0.5889], ["O", 0.8757, 0.438, 0.6389], ["O", 0.3636, 0.435, 0.4545], ["O", 0.8381, 0.7774, 0.7266], ["Al", 0.2697, 0.7133, 0.7322], ["Al", 0.9852, 0.111, 0.5084], ["Al", 0.2079, 0.2642, 0.444], ["O", 0.21, 0.9329, 0.4538], ["O", 0.1973, 0.4339, 0.6284], ["O", 0.5697, 0.1647, 0.4726], ["O", 0.2172, 0.845, 0.2353], ["Al", 0.9649, 0.5813, 0.677], ["O", 0.1459, 0.6389, 0.6787], ["O", 0.8713, 0.6338, 0.5434], ["O", 0.618, 0.4208, 0.6069], ["O", 0.8862, 0.1444, 0.2176], ["Al", 0.9132, 0.9488, 0.3455], ["O", 0.383, 0.9705, 0.5517], ["O", 0.693, 0.2985, 0.8176], ["H", 0.2024, 0.7554, 0.2234], ["H", 0.7998, 0.0514, 0.217], ["H", 0.595, 0.9608, 0.2054], ["H", 0.6535, 0.7004, 0.2434], ["H", 0.093, 0.4539, 0.9099], ["H", 0.6462, 0.0611, 0.9004], ["H", 0.3291, 0.0555, 0.8592], ["H", 0.0963, 0.7299, 0.8014]]}, "structure_after_r2scan": {"lattice_angstrom": [[10.97, 0.0, 0.0], [-5.485, 9.5, 0.0], [0.0, 0.0, 25.803]], "sites_fractional": [["W", 0.2427, 0.7093, 0.0514], ["S", 0.9103, 0.3767, 0.9902], ["S", 0.909, 0.3758, 0.1117], ["W", 0.4095, 0.0426, 0.0507], ["S", 0.0767, 0.7095, 0.9902], ["S", 0.0756, 0.7093, 0.1119], ["W", 0.243, 0.2096, 0.0509], ["S", 0.9097, 0.8761, 0.99], ["S", 0.9096, 0.8767, 0.1118], ["W", 0.4101, 0.5428, 0.0515], ["S", 0.0767, 0.2103, 0.99], ["S", 0.0764, 0.2091, 0.1118], ["W", 0.5754, 0.8754, 0.0506], ["S", 0.2446, 0.5433, 0.9911], ["S", 0.243, 0.5427, 0.1124], ["W", 0.5761, 0.3761, 0.051], ["S", 0.2428, 0.0427, 0.9899], ["S", 0.243, 0.0429, 0.1116], ["W", 0.7429, 0.7097, 0.0509], ["S", 0.4098, 0.3766, 0.9902], ["S", 0.4094, 0.3755, 0.1121], ["W", 0.91, 0.0432, 0.0507], ["S", 0.5757, 0.7086, 0.99], ["S", 0.5767, 0.7101, 0.1119], ["W", 0.7427, 0.2098, 0.0505], ["S", 0.408, 0.8749, 0.9901], ["S", 0.4099, 0.8765, 0.1118], ["W", 0.9096, 0.543, 0.0509], ["S", 0.5757, 0.2099, 0.9899], ["S", 0.5763, 0.2091, 0.1117], ["W", 0.0761, 0.876, 0.051], ["S", 0.7428, 0.5429, 0.9901], ["S", 0.7429, 0.5431, 0.1118], ["W", 0.0766, 0.3762, 0.0513], ["S", 0.7428, 0.0425, 0.9899], ["S", 0.7422, 0.0427, 0.1106], ["O", 0.3802, 0.6963, 0.6877], ["O", 0.4855, 0.9664, 0.6582], ["O", 0.3513, 0.2051, 0.539], ["O", 0.0428, 0.2584, 0.4623], ["O", 0.6578, 0.9725, 0.4309], ["O", 0.9101, 0.1984, 0.6344], ["O", 0.305, 0.8848, 0.7427], ["Al", 0.8597, 0.664, 0.7725], ["Al", 0.4583, 0.0504, 0.7136], ["O", 0.1283, 0.5296, 0.8831], ["Ta", 0.2709, 0.0191, 0.517], ["O", 0.0379, 0.092, 0.3031], ["O", 0.1449, 0.238, 0.7125], ["O", 0.2148, 0.8091, 0.3587], ["Al", 0.7189, 0.8708, 0.459], ["O", 0.9862, 0.9977, 0.6506], ["Al", 0.3246, 0.2673, 0.7066], ["Al", 0.4188, 0.5621, 0.5047], ["O", 0.945, 0.7203, 0.646], ["O", 0.5638, 0.0266, 0.8809], ["O", 0.9472, 0.4421, 0.513], ["Al", 0.4214, 0.4288, 0.3909], ["O", 0.2992, 0.0666, 0.3052], ["O", 0.3857, 0.5297, 0.3458], ["Al", 0.2132, 0.7786, 0.4244], ["O", 0.7988, 0.4865, 0.3699], ["O", 0.4985, 0.967, 0.2944], ["O", 0.383, 0.5077, 0.8412], ["O", 0.0632, 0.952, 0.3696], ["Al", 0.1247, 0.5742, 0.5186], ["Al", 0.5201, 0.0139, 0.5922], ["Al", 0.4259, 0.3391, 0.5845], ["O", 0.605, 0.8903, 0.2181], ["Al", 0.7827, 0.6346, 0.3836], ["Al", 0.6426, 0.001, 0.3542], ["Al", 0.5828, 0.6697, 0.3373], ["O", 0.7023, 0.872, 0.6814], ["O", 0.1322, 0.3749, 0.2813], ["O", 0.8449, 0.1651, 0.5215], ["Al", 0.0147, 0.7359, 0.5825], ["Ta", 0.7539, 0.2974, 0.7522], ["Al", 0.5367, 0.8301, 0.6584], ["Al", 0.6612, 0.8209, 0.5593], ["O", 0.6178, 0.2462, 0.6937], ["O", 0.2717, 0.5618, 0.5352], ["O", 0.1203, 0.0586, 0.7867], ["Al", 0.6903, 0.3285, 0.6338], ["Al", 0.686, 0.5713, 0.5703], ["O", 0.2455, 0.2504, 0.3817], ["Ta", 0.2602, 0.6135, 0.6211], ["O", 0.3384, 0.1182, 0.724], ["O", 0.8299, 0.3055, 0.4181], ["Ta", 0.5213, 0.5551, 0.7927], ["O", 0.5735, 0.1044, 0.3816], ["O", 0.8647, 0.9232, 0.4194], ["O", 0.0842, 0.1783, 0.5641], ["Al", 0.9105, 0.2977, 0.4745], ["Ta", 0.0285, 0.1617, 0.775], ["O", 0.8606, 0.5189, 0.7391], ["O", 0.5532, 0.6599, 0.2676], ["O", 0.1014, 0.5151, 0.3644], ["O", 0.7266, 0.7339, 0.6015], ["O", 0.4644, 0.7285, 0.6001], ["O", 0.6028, 0.5883, 0.3951], ["O", 0.8633, 0.3033, 0.3105], ["Al", 0.7347, 0.8581, 0.7473], ["O", 0.0878, 0.6522, 0.4667], ["Al", 0.8464, 0.8196, 0.6585], ["O", 0.815, 0.0513, 0.333], ["O", 0.5698, 0.7343, 0.7716], ["O", 0.7032, 0.5881, 0.8098], ["Al", 0.0208, 0.9072, 0.4345], ["O", 0.1131, 0.9057, 0.5574], ["Al", 0.7917, 0.153, 0.5842], ["O", 0.5013, 0.5024, 0.5498], ["Al", 0.5511, 0.1094, 0.8278], ["O", 0.845, 0.0061, 0.7822], ["O", 0.8213, 0.9243, 0.5187], ["Ta", 0.3035, 0.8992, 0.2982], ["O", 0.3758, 0.8261, 0.4483], ["Al", 0.225, 0.9795, 0.7737], ["O", 0.3148, 0.6977, 0.2838], ["O", 0.5032, 0.3229, 0.3895], ["Ta", 0.6295, 0.2884, 0.4216], ["O", 0.312, 0.2724, 0.6382], ["O", 0.3611, 0.0546, 0.8272], ["Ta", 0.9562, 0.2128, 0.2843], ["Al", 0.9183, 0.4224, 0.3619], ["O", 0.2187, 0.5946, 0.7829], ["Al", 0.2074, 0.4887, 0.8341], ["O", 0.1294, 0.6599, 0.5794], ["Ta", 0.0751, 0.1904, 0.6344], ["O", 0.0454, 0.7778, 0.7907], ["O", 0.7114, 0.4331, 0.4721], ["O", 0.6561, 0.9681, 0.5863], ["O", 0.1045, 0.2999, 0.8235], ["Al", 0.2331, 0.5334, 0.3194], ["Al", 0.8908, 0.5707, 0.4812], ["Al", 0.185, 0.1067, 0.3373], ["O", 0.7875, 0.7562, 0.335], ["O", 0.1096, 0.0772, 0.4752], ["O", 0.5682, 0.82, 0.3409], ["Al", 0.5116, 0.9931, 0.44], ["O", 0.5776, 0.7325, 0.4986], ["O", 0.585, 0.0825, 0.7628], ["O", 0.8996, 0.7116, 0.4385], ["O", 0.445, 0.4212, 0.7395], ["Al", 0.5012, 0.8008, 0.2732], ["O", 0.8952, 0.2584, 0.7505], ["O", 0.6535, 0.1922, 0.5905], ["O", 0.8655, 0.4322, 0.6406], ["O", 0.3479, 0.4265, 0.4562], ["O", 0.8292, 0.7691, 0.7278], ["Al", 0.2617, 0.7062, 0.7327], ["Al", 0.9726, 0.1014, 0.5095], ["Al", 0.1925, 0.255, 0.4449], ["O", 0.1924, 0.9195, 0.4524], ["O", 0.1886, 0.4295, 0.6298], ["O", 0.5066, 0.136, 0.4711], ["O", 0.1981, 0.8387, 0.2352], ["Al", 0.9565, 0.5777, 0.6774], ["O", 0.1378, 0.6364, 0.6792], ["O", 0.8598, 0.6287, 0.5445], ["O", 0.6059, 0.4133, 0.6085], ["O", 0.8786, 0.1446, 0.2185], ["Al", 0.8981, 0.9439, 0.3475], ["O", 0.3783, 0.9564, 0.5528], ["O", 0.6879, 0.2921, 0.8185], ["H", 0.1806, 0.7499, 0.2212], ["H", 0.7906, 0.0531, 0.2163], ["H", 0.5801, 0.9569, 0.2049], ["H", 0.6281, 0.6866, 0.243], ["H", 0.0667, 0.4593, 0.9073], ["H", 0.6494, 0.0491, 0.8985], ["H", 0.3259, 0.0532, 0.8616], ["H", 0.0815, 0.7235, 0.8081]]}, "definitions": "The barrier for holes is the channel's valence edge less the insulator's, and that for electrons is the insulator's conduction edge less the channel's. By our own rule, the glass's valence edge passes over one filled level for every 20 anions, which in oxides usually puts it 0.2 to 0.7 eV under the highest, and with nitrogen can put it further. Its conduction edge passes over up to as many empty levels that are spread over fewer than ten atoms.", "run_times": ["r²SCAN and HSE06 on the channel in our DFT code, 2 runs (3 to 12 atoms): 22 to 28 s each on 16 vCPUs (AMD EPYC, Intel Xeon).", "melt, quench and vibrations of the glass with PET-MAD, 6 runs (119 atoms): 1,177 to 2,408 s each on 4 vCPUs (AMD EPYC, Intel Xeon).", "r²SCAN relaxation of the glass in our DFT code, 6 runs (119 atoms): 113 to 443 s each on 16 vCPUs (AMD EPYC, Intel Xeon).", "levels of the glass in our DFT code, once with HSE06 and twice with dielectric-dependent PBE0, 6 runs (119 atoms): 193 to 352 s each on 16 vCPUs (AMD EPYC, Intel Xeon).", "melt and quench of the film with PET-MAD, 16 runs (136 atoms): 1,854 to 2,427 s each on 4 vCPUs (AMD EPYC).", "relaxation of the sheet on the film with PET-MAD and D3, 16 runs (172 atoms): 475 to 859 s each on 4 vCPUs (AMD EPYC).", "r²SCAN+rVV10 relaxation of the stack in our DFT code, 16 runs (172 atoms): 51 to 138 s each on 16 vCPUs (AMD EPYC, Intel Xeon)."]}